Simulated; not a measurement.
{"film": "amorphous In–Ga–Zn oxide (In:Ga:Zn = 3:1:1)", "defect": "two H in an oxygen vacancy", "series": "Pairs of H in oxygen vacancies in amorphous In–Ga–Zn oxide (In:Ga:Zn = 3:1:1), from site to site", "method": "Plane-wave PAW DFT in our DFT code, at the one k-point (¼, ¼, ¼) and at the film's own fixed lattice. r²SCAN found the structures, with the middle of a smooth cutoff at 330 eV in the searches and then at 540 eV. HSE06, DD-PBE0 and HISS are single points at those structures, at 510 eV. DD-PBE0 has 1/ε∞ = 0.26 of exact exchange, by the film's calculated ε∞, and HISS is a double range-separated hybrid. An even number of electrons was relaxed without spin, and then tested for a lower magnetic state in r²SCAN, but in the hybrids only at saddles with a narrow gap. \"HSE06, relaxed\" is no single point, but has each structure converged again in HSE06. At each charge DFT relaxed starting structures about the site, and for a full shell that stayed there a learned potential proposed more. The lowest form at the site was taken, which needn't be the lowest in the cell. Where hops were searched, it then settled, step by step, into any lower minimum that it reaches with its electrons kept, either over less than 0.2 eV or, if that minimum is no hop away, by a way no higher than its lowest hop. Values are for the settled form unless they say otherwise. At charge 0 only forms with both H on metals were searched, and others may lie lower. At +2, which was searched less widely, the pair is H₂, or one H on metal with a hydroxyl near it. A formation energy has the Fermi level at the conduction edge, counts O from ½O₂ and H from ½H₂ at rest, and has Kumagai and Oba's correction for a charge's images. A level (q/q′) is the Fermi level at which those charges tie. Levels are counted from the same method's conduction edge in the perfect cell, with its atoms at rest, so a negative one is in the gap and a positive one in the band. That edge is at Γ, from a 2×2×2 mesh. Electrons that spread over more than a quarter of the atoms are the band's, and give no value. Atoms' shares and charges, lengths and harmonic wavenumbers are r²SCAN's. A free energy adds the ideal gas and three modes for each atom that comes or goes, and no other change in the film's vibrations or edges. To see whether the glass itself had relaxed, each full shell's form was undone, with any missing O put back in the best of up to 25 holes. A form one hop away wasn't, and may include such a gain. It's the end of one of the lowest few hops, and others may end lower. In, Ga and Zn count as bonded to O within 2.65, 2.35 and 2.5 Å, and to H within 2.45, 2.2 and 2.25. A bond to O is broken or made if it passes that by 0.15 Å on both sides. Coordinates are in Å from the O, the vacant site, the H or the middle of two H.", "film's_making": "The film is modelled by 8 cubic, periodic and stoichiometric cells of 168 atoms, with no surface and no hydrogen of their own. A learned potential cooled each from a melt, at 10 K/ps from 1,900 to 700 K, at no pressure. r²SCAN relaxed the cells to zero pressure, though a cube keeps a shear stress of about 1 GPa, and aged them: it put a vacancy (neutral, and +2) or a proton at each O, or a hydride beside each metal atom, relaxed, undid that and relaxed again, and kept any form that was over 0.04 eV lower with no O–O or metal–metal bond. A wider search can still find lower ones. A sputtered or ALD film isn't made so, and its structure may differ.", "known_errors": "At 34 sites r²SCAN's search was repeated with twice the effort and another seed. Of their 60 forms, 49 kept their energy within 0.05 eV. Seven came out lower, by up to 0.4 eV (about 30% of r²SCAN's gap), and four higher, by up to 0.75. Forms in five compositions were relaxed again in cells eight times as large, in r²SCAN at the lower cutoff and with no new search. Some bare vacancies then gave their electrons to the band, and fell by 0.4 to 1.5 eV (30% of r²SCAN's gap or more), so the small cell can hold forms that a film wouldn't. They were all three neutral ones whose filled level lay within 0.3 eV of the conduction edge, three of 13 from there to 0.7, and seven of nine at +1 within 0.6, but none of 13 deeper forms. With electrons kept at the defect, 39 levels moved by 0.05 eV (root mean square; 4% of that gap), and 81 formation energies by 0.06, but 20 others, in which more than five atoms move over 0.5 Å, by 0.18 (15%). At the same structures, 16 r²SCAN levels differed in VASP by 0.04 eV, and 40 formation energies by 0.07 (root mean squares; 3 and 5% of the gap). From each method's conduction edge, 29 levels lay on average 0.57 eV higher in r²SCAN than in the RPA with G₀W₀'s edge, and 0.40 higher in HSE06 (19 and 14% of G₀W₀'s gap). DD-PBE0's and HISS's differed from the RPA's by 2 and 5% of it (root mean squares), though their gaps are 17% wider.", "lab_check": "We found no measured thermodynamic level or formation energy of this defect in an amorphous film, so those and their trends with composition are unchecked. HSE06's gap of amorphous InGaZnO₄ is 21% under measured ones, and DD-PBE0's and HISS's are 8 to 9% over.", "cell": {"atoms": "In42 Ga14 Zn14 O98", "side_Å": 12.97, "film's_density_g/cm³": 6.27}, "site": "cell 8, site 148 (InGa2), an O that was chosen at random, apart from its cell's others", "that_O_in_the_perfect_film": {"its_metals_(and_how_many_O_each_has)": "Ga at 1.85 Å (5 O), Ga at 1.95 Å (6 O), In at 2.16 Å (5 O)", "Bader_charge_e": -1.3, "electron's_potential_energy_over_the_mean_at_O_eV": 0.75, "atoms_within_3.5_Å_xyz": "O 0.00 0.00 0.00; Ga -1.16 1.21 0.79; Ga -0.64 -0.01 -1.84; In 1.52 -1.38 0.66; O -2.14 -1.01 -1.19; O -1.37 2.05 -1.03; O 1.04 1.03 -2.39; O -1.05 0.63 2.67; O 2.98 0.14 0.25; O 0.27 -3.01 0.02; O 0.22 -1.71 -2.51; O 1.38 2.79 0.20; O -3.10 0.78 1.02; O 1.82 -1.03 2.68; In 2.96 -0.03 -1.84"}, "cell's_gap_eV": {"r²SCAN": 0.95, "HSE06": 2.0, "DD-PBE0": 2.79, "HISS": 2.9, "HSE06, relaxed": 2.06}, "calculated_static_permittivity_in_the_correction": 13.9, "charges": [{"charge": "+2", "starting_structures": "31, of which 1 went to another place or bonding", "hydrogen_is": "one H on metal and a hydroxyl", "hydrogen": [{"nearest_O_Å": 2.534, "its_metals": "Ga at 1.58 Å (4 O)", "other_H_Å": 1.771, "Bader_charge_e": -0.43}, {"nearest_O_Å": 0.978, "next_O_Å": 2.08, "between_those_O_Å": 2.79, "nearest_O's_metals": "In at 2.12 Å (6 O), In at 2.25 Å (5 O), In at 2.61 Å (6 O)", "other_H_Å": 1.771, "Bader_charge_e": 0.6}], "from_the_chosen_site_Å": 0.91, "film's_change": {"furthest_move": "In by 0.70 Å", "move_over_0.5_Å": "1 In and 1 O", "bonds_made": "1 In–O"}, "atoms_within_3.5_Å_xyz": "H -0.85 -0.23 0.07; H 0.85 0.23 -0.07; O 1.67 -0.30 -0.18; Ga -1.98 0.81 0.44; O 0.64 2.30 -0.14; In 1.10 -2.36 0.54; O 0.27 0.61 -2.75; Ga -1.44 -0.31 -2.46; O -2.03 1.50 -1.48; O 1.12 -1.43 2.36; O -1.90 0.32 2.42; In 2.15 -0.52 -2.23; O -2.67 -1.29 -1.45; In 2.65 2.09 0.13; In -0.04 0.00 3.39; In -0.31 2.77 -1.93; O -1.98 2.58 1.04; O -0.44 -3.45 -0.35", "H's_wavenumbers_cm⁻¹": [3511, 1800, 908, 776, 772, 678], "formation_energy_eV": {"r²SCAN": 0.76, "HSE06": 0.88, "DD-PBE0": 1.56, "HISS": 1.78, "HSE06, relaxed": 0.93}, "of_which_the_images'_correction_in_r²SCAN_eV": 0.39, "to_add_for_a_free_energy_eV": {"for its O, against 0.2 bar of O₂": {"100 °C": -0.39}, "for its H, against 0.05 bar of H₂": {"100 °C": 0.76}, "note": "Those two gases can't be in equilibrium together. In H₂, water sets a far lower potential for O, which wasn't calculated."}}, {"charge": "+1", "starting_structures": "2, of which 2 gave electrons to the conduction band", "no_form": "r²SCAN found none here, and the hybrids weren't tried."}, {"charge": "0", "starting_structures": "39", "hydrogen_is": "two H on metals", "hydrogen": [{"nearest_O_Å": 2.455, "its_metals": "In at 1.74 Å (4 O)", "other_H_Å": 2.262, "Bader_charge_e": -0.37}, {"nearest_O_Å": 2.519, "its_metals": "Ga at 1.55 Å (4 O), Ga at 2.14 Å (4 O)", "other_H_Å": 2.262, "Bader_charge_e": -0.39}], "from_the_chosen_site_Å": 0.54, "film's_change": {"furthest_move": "Zn by 1.00 Å", "move_over_0.5_Å": "1 Zn, 3 O and 1 In", "bonds_broken": "1 Zn–O", "bonds_made": "2 In–O and 2 Zn–O"}, "H's_wavenumbers_cm⁻¹": [1918, 1702, 783, 706, 682, 451], "formation_energy_eV": {"r²SCAN": 3.78, "HSE06": 3.62, "DD-PBE0": 3.61, "HISS": 3.74, "HSE06, relaxed": 3.62}, "a_lower_form_one_hop_away": {"hop": "H moves among the metals", "barrier_in_r²SCAN_eV": 0.64, "formation_energy_eV": {"r²SCAN": 3.59, "HSE06": 3.59, "DD-PBE0": 3.6, "HISS": 3.97, "HSE06, relaxed": 3.6}}, "to_add_for_a_free_energy_eV": {"for its O, against 0.2 bar of O₂": {"100 °C": -0.39}, "for its H, against 0.05 bar of H₂": {"100 °C": 0.61}, "note": "Those two gases can't be in equilibrium together. In H₂, water sets a far lower potential for O, which wasn't calculated."}}], "level_(+2/0)_from_the_conduction_edge_eV": {"r²SCAN": 1.51, "HSE06": 1.37, "DD-PBE0": 1.03, "HISS": 0.98, "HSE06, relaxed": 1.35}, "that_level_with_the_lower_forms_one_hop_away_eV": {"r²SCAN": 1.41, "HSE06": 1.35, "DD-PBE0": 1.02, "HISS": 1.09, "HSE06, relaxed": 1.34}, "stable_charge_at_the_conduction_edge,_before_any_hop": {"r²SCAN": "+2", "HSE06": "+2", "DD-PBE0": "+2", "HISS": "+2", "HSE06, relaxed": "+2"}, "those_methods_agree_on_it": true, "formation_energy_of_this_site's_vacancy_with_no_H,_before_any_settling_elsewhere,_by_charge_eV": {"+2": {"r²SCAN": 1.12, "HSE06": 1.14, "DD-PBE0": 1.83, "HISS": 1.98, "HSE06, relaxed": 1.19}, "0": {"r²SCAN": 3.75, "HSE06": 3.54, "DD-PBE0": 3.58, "HISS": 4.03, "HSE06, relaxed": 3.52}}, "energy_of_filling_it_from_H₂,_for_each_H,_with_electrons_at_the_conduction_edge_eV": {"from charge 0 to 0": {"r²SCAN": 0.02, "HSE06": 0.04, "DD-PBE0": 0.01, "HISS": -0.14, "HSE06, relaxed": 0.05}, "from charge +2 to 0": {"r²SCAN": 1.33, "HSE06": 1.24, "DD-PBE0": 0.89, "HISS": 0.88, "HSE06, relaxed": 1.21}}, "note_on_the_runs": "A run of rough relaxations has up to four, with the time of all and the steps of the longest.", "run_times": ["rough r²SCAN relaxations of a search, in our DFT code, 36 runs (168 to 169 atoms): 62 to 672 s each on 8 vCPUs (AMD EPYC).", "relaxations with a learned potential, and not DFT, 2 runs (169 atoms): 6 to 8 s each on one shared H100.", "r²SCAN relaxation and single point, in our DFT code, 4 runs (168 to 169 atoms): 245 to 304 s each on 8 vCPUs (AMD EPYC).", "single points in HSE06, DD-PBE0, HISS, with the search for lower states, in our DFT code, 3 runs (168 to 169 atoms): 37 to 39 s each on one H200.", "HSE06 relaxation and single point, in our DFT code, 3 runs (168 to 169 atoms): 21 to 23 s each on one H200.", "r²SCAN force constants by finite differences, in our DFT code, 3 runs (168 to 169 atoms): 306 to 693 s each on 8 vCPUs (AMD EPYC).", "the molecule O₂ in each method, in our DFT code (2 atoms): 46 s on one H200.", "the molecule H₂ in each method, in our DFT code (2 atoms): 46 s on one H200.", "single points in r²SCAN, HSE06, DD-PBE0, HISS, with the search for lower states, in our DFT code (168 atoms): 119 s on one H200.", "single points in HSE06, with the search for lower states, in our DFT code (168 atoms): 42 s on one H200."]}